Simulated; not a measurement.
{"material": "amorphous SiO₂/largely crystalline HfO₂ with an oxide layer of 50% W and 50% Zr, at 10.9×10¹⁴ cations/cm²", "family": "thinner and thicker dipole layers between amorphous silica and largely crystalline hafnia", "design": {"dopant": "Zr", "codopant": "W", "share": 50, "cations": 12}, "added_cations_1e14_per_cm2": {"W": 5.44, "Zr": 5.44}, "method": "Learned potentials made this structure. NEP89 quenched the two films, and PET-MAD relaxed them, and then, with every mass set to 25 u, melted the middle of the stack at 5000 K, held it at 3200 K for 4.5 ps, cooled it to 1400 K in 9 ps and then to 100 K, and relaxed it. r²SCAN at 500 eV (PAW, Γ point, dipole correction) then relaxed it for up to 12 steps, towards 0.12 eV/Å. Atoms tagged 0 stayed where the potentials put them, and those tagged 2 moved as one body. The undoped stacks' and crystalline oxides' values were calculated beforehand in the DFT code, with the same PAW files. A threshold shift is the vacuum step of a blank, which is the same stack with a layer of HfO₂, less this stack's. The blank's layer has as many cations as this one. What HSE06 adds to the blank is taken from a blank with eight. No cell was tested for whether bonds still join the silica to the hafnia.", "check_against_measurements": "At this dose the method failed its check. With La, Al and Y, mean shifts from the blank were 0.37 V off, where predicting no shift gives 0.29, though the three came out in the measured order. From the stack with no layer, which wasn't the check's zero, they were 0.20 V off. The measured values were interpolated or scaled from other doses, and the other elements and quantities are unchecked at this one. No measured shift was compared for W. No measured shift was compared for Zr.", "limits": "There is no silicon channel, gate metal or fixed charge, and the layer was put at the interface by hand. The potentials have no explicit long-range electrostatics. PET-MAD's energies favour large dipoles more than r²SCAN's do, so it probably exaggerates differences between layers. The slab's free faces can set its gap. The melt's height is fixed by an assumed volume for each oxide, which the added thickness mostly repeats.", "note": "This is one small glass. Its step scatters from glass to glass by 0.6 to 1.2 V, depending on the layer, so only the mean of many is a prediction. A state's shares are as the DFT code divides it among the atoms, and another division would give other shares.", "zero_of_the_shifts": "The blank only adds HfO₂ to HfO₂, which should shift nothing, yet its vacuum step lies 0.41 ± 0.05 V from that of the stack with no layer, for an unknown cause. So the zero of these shifts is unsure by about that much, and those from the blank were mostly more negative than the measured ones. This layer's mean shift is negative from the blank and positive from the stack with no layer, so the calculation doesn't show which way it moves a threshold.", "threshold_shift_of_all_cells_V": {"mean": -0.16, "standard_error": 0.068, "cells": 128, "mean_from_the_stack_with_no_layer": 0.25}, "r2SCAN": {"vacuum_step_hafnia_less_silica_eV": -1.482, "slab_gap_eV": 3.048, "highest_filled_state_shares": {"O": 0.94, "Si": 0.0, "Hf": 0.04, "Zr": 0.0, "W": 0.01}, "lowest_empty_state_shares": {"O": 0.39, "Si": 0.0, "Hf": 0.03, "Zr": 0.03, "W": 0.56}, "threshold_shift_V": -0.5, "largest_force_left_eV_per_angstrom": 0.104, "dopants": {"W": {"effective_coordination_number": 4.57, "oxygen_bond_angstrom": 1.829, "share_of_its_oxygens_on_Si": 0.15, "share_of_its_oxygens_on_Hf": 0.41}, "Zr": {"effective_coordination_number": 5.59, "oxygen_bond_angstrom": 2.081, "share_of_its_oxygens_on_Si": 0.13, "share_of_its_oxygens_on_Hf": 0.6}}, "Si_O_Si_bridges": 44, "oxygens_on_one_Si": 8, "O_O_bonds": 0}, "structure_from_the_learned_potentials": {"cell_angstrom": [10.5, 10.5, 32.0], "elements": "O O O O Si O Si O O O O O Si O O Si Si Si O Si Si O O O Si O Si O O Si O O O Si O O O O O Si Si O O Si O O O O O Si Si O O O O O O Si Si O Si O O O Si Si O O Si O O Si O O Hf Hf O O O O O O O O O Hf Hf O Hf O Hf Hf Hf Hf O O Hf O Hf O O O O O O O O Hf Hf O Hf Hf Hf O O O Hf O O O O O O Hf O Hf O O O O O O Hf Hf O O O Hf O O O O Hf Hf Zr O O O Zr O W W O O O O O O W Zr O O O O O O W O Zr O Zr O O O O O O O O O W O O O W Zr", "tags": "101100001101111010111001000011101101111100010001011101000000111001010010112112121122211212111222212212111212222211222221211211111212212111122212111111111111111111111111111111111111111111", "positions_angstrom": [[3.17, 8.499, 13.322], [8.443, 6.073, 7.97], [5.883, 4.594, 11.801], [4.071, 8.935, 9.576], [9.724, 2.888, 8.451], [2.887, 0.908, 8.156], [4.263, 3.494, 7.124], [10.034, 6.24, 5.96], [0.715, 8.983, 10.341], [1.543, 1.031, 12.838], [4.219, 4.968, 6.457], [10.172, 6.631, 10.21], [3.473, 1.824, 9.42], [4.977, 6.651, 10.405], [0.675, 7.278, 12.512], [7.697, 0.242, 5.981], [3.02, 4.823, 13.647], [8.454, 5.959, 6.337], [9.506, 0.847, 12.307], [0.864, 7.443, 10.956], [4.959, 5.933, 11.824], [3.634, 6.554, 8.318], [2.22, 6.694, 6.154], [4.509, 4.635, 14.444], [1.938, 1.7, 7.069], [7.77, 4.581, 5.746], [6.352, 8.117, 6.24], [4.83, 7.526, 6.096], [8.027, 5.389, 10.591], [5.096, 9.94, 10.356], [8.107, 3.014, 11.723], [3.028, 2.708, 6.368], [8.904, 8.82, 9.115], [9.149, 5.678, 9.422], [8.655, 2.882, 7.264], [9.354, 1.915, 9.732], [5.452, 7.083, 12.877], [0.659, 4.481, 17.746], [2.527, 2.219, 10.674], [9.442, 2.169, 11.347], [7.491, 9.409, 8.624], [9.236, 10.458, 5.537], [0.541, 7.594, 8.055], [1.759, 2.446, 12.082], [6.641, 9.567, 5.508], [3.904, 3.24, 8.716], [10.012, 4.357, 9.086], [6.636, 9.799, 9.919], [6.643, 8.289, 7.823], [3.714, 7.356, 9.683], [7.514, 4.496, 11.833], [5.554, 9.086, 14.41], [7.672, 0.173, 7.615], [0.301, 9.51, 13.966], [0.144, 10.117, 7.822], [0.609, 8.67, 5.654], [5.844, 3.1, 6.952], [0.024, 8.908, 8.903], [0.727, 7.261, 6.454], [7.322, 1.73, 5.429], [0.14, 0.496, 13.465], [2.488, 3.366, 13.191], [2.347, 7.054, 10.459], [1.306, 0.767, 5.897], [0.179, 10.134, 6.192], [4.744, 8.547, 13.089], [0.671, 2.4, 7.87], [7.646, 4.895, 13.46], [3.73, 6.478, 6.721], [7.495, 7.1, 5.695], [4.685, 0.965, 10.04], [7.357, 3.101, 6.335], [0.069, 0.001, 17.839], [7.543, 3.437, 20.603], [7.402, 7.046, 26.143], [0.868, 3.528, 22.497], [10.033, 8.002, 19.024], [8.55, 1.797, 26.571], [2.905, 4.8, 19.378], [8.876, 3.548, 24.758], [3.996, 0.315, 19.27], [10.14, 10.485, 21.04], [3.3, 5.293, 26.568], [0.902, 3.544, 24.565], [0.863, 8.796, 26.524], [8.897, 1.738, 21.209], [9.508, 8.771, 17.126], [8.551, 8.795, 26.571], [6.235, 3.487, 22.34], [6.15, 3.549, 24.558], [3.652, 8.786, 20.351], [8.892, 5.305, 21.068], [0.836, 6.928, 22.337], [7.402, 3.546, 26.144], [3.306, 8.8, 26.567], [6.109, 8.798, 26.512], [4.742, 8.799, 25.038], [10.209, 1.747, 22.939], [9.993, 8.797, 25.049], [3.305, 1.797, 26.567], [7.47, 6.994, 20.455], [3.621, 3.546, 24.75], [4.898, 1.775, 22.966], [4.95, 5.369, 22.885], [0.455, 8.811, 22.983], [3.626, 7.047, 24.758], [10.062, 3.4, 20.956], [4.741, 1.798, 25.038], [7.405, 0.045, 26.144], [0.861, 1.798, 26.526], [9.993, 1.798, 25.05], [2.155, 3.545, 26.148], [6.25, 10.495, 22.501], [7.526, 1.733, 22.634], [8.874, 7.05, 24.753], [6.105, 5.297, 26.515], [2.155, 7.046, 26.149], [6.152, 7.045, 24.556], [0.904, 7.049, 24.564], [10.118, 5.223, 22.901], [3.625, 0.049, 24.751], [2.13, 5.09, 22.439], [2.368, 2.234, 19.45], [2.16, 0.046, 26.15], [2.858, 10.242, 21.557], [6.351, 7.14, 22.334], [9.525, 7.32, 21.577], [8.146, 8.46, 15.512], [2.167, 2.051, 22.226], [0.857, 5.301, 26.516], [7.383, 5.286, 22.458], [8.547, 5.299, 26.568], [4.739, 5.296, 25.04], [6.099, 7.277, 18.908], [6.109, 1.799, 26.511], [5.049, 8.808, 22.864], [8.843, 5.14, 18.974], [8.699, 8.815, 20.415], [8.012, 0.348, 19.939], [8.878, 0.046, 24.758], [0.904, 0.046, 24.569], [6.153, 0.046, 24.558], [1.061, 0.126, 22.455], [9.989, 5.3, 25.044], [3.795, 1.655, 21.012], [8.977, 2.726, 17.315], [2.525, 7.361, 21.298], [9.551, 6.684, 16.989], [3.664, 5.441, 21.229], [3.488, 5.479, 12.237], [10.452, 6.118, 18.471], [6.297, 4.168, 14.586], [0.914, 8.374, 16.253], [7.675, 8.666, 18.335], [7.561, 8.983, 22.203], [6.364, 2.503, 14.3], [0.28, 3.037, 11.705], [5.714, 1.011, 20.857], [6.451, 8.759, 15.943], [6.212, 0.296, 18.923], [4.624, 3.574, 21.052], [2.949, 9.952, 16.793], [5.977, 5.305, 18.756], [3.412, 3.592, 16.956], [1.993, 5.764, 14.403], [6.193, 2.194, 18.344], [2.234, 3.639, 18.185], [8.64, 0.163, 16.503], [2.137, 0.43, 18.298], [5.977, 7.255, 16.71], [1.549, 7.812, 14.212], [6.865, 4.358, 16.24], [1.196, 2.037, 17.191], [3.367, 7.495, 15.789], [5.878, 10.112, 16.946], [10.274, 1.491, 14.809], [4.08, 7.815, 18.439], [5.719, 9.076, 20.033], [2.018, 9.108, 19.092], [5.066, 9.61, 11.933], [9.931, 1.419, 16.629], [1.672, 6.716, 17.999], [0.389, 5.838, 20.287], [4.964, 6.939, 20.793], [2.633, 8.137, 17.224], [7.185, 3.855, 18.369]]}, "structure_after_r2SCAN": {"cell_angstrom": [10.5, 10.5, 32.0], "elements": "O O O O Si O Si O O O O O Si O O Si Si Si O Si Si O O O Si O Si O O Si O O O Si O O O O O Si Si O O Si O O O O O Si Si O O O O O O Si Si O Si O O O Si Si O O Si O O Si O O Hf Hf O O O O O O O O O Hf Hf O Hf O Hf Hf Hf Hf O O Hf O Hf O O O O O O O O Hf Hf O Hf Hf Hf O O O Hf O O O O O O Hf O Hf O O O O O O Hf Hf O O O Hf O O O O Hf Hf Zr O O O Zr O W W O O O O O O W Zr O O O O O O W O Zr O Zr O O O O O O O O O W O O O W Zr", "tags": "101100001101111010111001000011101101111100010001011101000000111001010010112112121122211212111222212212111212222211222221211211111212212111122212111111111111111111111111111111111111111111", "positions_angstrom": [[3.254, 8.43, 13.364], [8.443, 6.073, 7.97], [5.872, 4.524, 11.686], [4.079, 8.939, 9.544], [9.724, 2.888, 8.451], [2.887, 0.908, 8.156], [4.263, 3.494, 7.124], [10.034, 6.24, 5.96], [0.711, 8.985, 10.342], [1.574, 0.951, 12.75], [4.219, 4.968, 6.457], [10.174, 6.63, 10.205], [3.469, 1.823, 9.418], [4.971, 6.652, 10.394], [0.686, 7.272, 12.504], [7.697, 0.242, 5.981], [3.046, 4.754, 13.618], [8.454, 5.959, 6.337], [9.522, 0.788, 12.3], [0.864, 7.445, 10.948], [4.951, 5.86, 11.773], [3.634, 6.554, 8.318], [2.22, 6.694, 6.154], [4.547, 4.563, 14.384], [1.938, 1.7, 7.069], [7.77, 4.581, 5.746], [6.352, 8.117, 6.24], [4.83, 7.526, 6.096], [8.044, 5.36, 10.595], [5.095, 9.93, 10.35], [8.096, 2.953, 11.701], [3.028, 2.708, 6.368], [8.902, 8.82, 9.116], [9.15, 5.675, 9.42], [8.655, 2.882, 7.264], [9.363, 1.899, 9.721], [5.468, 6.975, 12.851], [0.862, 4.379, 17.75], [2.509, 2.247, 10.646], [9.44, 2.115, 11.343], [7.491, 9.409, 8.624], [9.236, 10.458, 5.537], [0.541, 7.594, 8.055], [1.755, 2.406, 12.064], [6.641, 9.567, 5.508], [3.904, 3.24, 8.716], [10.012, 4.357, 9.086], [6.637, 9.816, 9.912], [6.643, 8.289, 7.823], [3.715, 7.365, 9.674], [7.493, 4.43, 11.791], [5.724, 8.974, 14.342], [7.672, 0.173, 7.615], [0.353, 9.476, 13.997], [0.144, 10.117, 7.822], [0.609, 8.67, 5.654], [5.844, 3.1, 6.952], [0.024, 8.908, 8.903], [0.727, 7.261, 6.454], [7.322, 1.73, 5.429], [0.188, 0.438, 13.428], [2.473, 3.302, 13.199], [2.358, 7.072, 10.468], [1.306, 0.767, 5.897], [0.179, 10.134, 6.192], [4.82, 8.462, 13.073], [0.671, 2.4, 7.87], [7.593, 4.823, 13.424], [3.73, 6.478, 6.721], [7.495, 7.1, 5.695], [4.661, 0.957, 10.072], [7.357, 3.101, 6.335], [0.389, -0.044, 17.759], [7.819, 3.34, 20.582], [7.677, 6.937, 26.094], [1.139, 3.429, 22.447], [10.307, 7.933, 19.003], [8.825, 1.687, 26.522], [3.148, 4.695, 19.35], [9.151, 3.438, 24.709], [4.292, 0.223, 19.158], [10.422, 10.372, 21.023], [3.574, 5.183, 26.519], [1.177, 3.434, 24.516], [1.138, 8.686, 26.474], [9.173, 1.64, 21.187], [9.755, 8.738, 17.115], [8.826, 8.685, 26.522], [6.496, 3.369, 22.284], [6.425, 3.439, 24.509], [3.91, 8.68, 20.276], [9.15, 5.214, 21.046], [1.121, 6.822, 22.275], [7.677, 3.437, 26.095], [3.58, 8.69, 26.518], [6.384, 8.688, 26.463], [5.016, 8.689, 24.989], [10.491, 1.648, 22.891], [10.268, 8.687, 25.0], [3.58, 1.687, 26.518], [7.749, 6.908, 20.437], [3.896, 3.437, 24.701], [5.16, 1.669, 22.905], [5.211, 5.272, 22.836], [0.834, 8.706, 22.912], [3.901, 6.938, 24.709], [10.338, 3.3, 20.904], [5.016, 1.689, 24.988], [7.68, -0.064, 26.095], [1.136, 1.688, 26.477], [10.268, 1.688, 25.001], [2.43, 3.436, 26.099], [6.49, 10.39, 22.44], [7.788, 1.62, 22.593], [9.149, 6.94, 24.704], [6.38, 5.188, 26.466], [2.43, 6.937, 26.099], [6.427, 6.936, 24.507], [1.179, 6.94, 24.515], [10.385, 5.112, 22.849], [3.9, -0.06, 24.702], [2.401, 4.993, 22.389], [2.655, 2.133, 19.312], [2.434, -0.064, 26.1], [3.155, 10.154, 21.479], [6.607, 7.039, 22.292], [9.787, 7.24, 21.597], [8.386, 8.482, 15.479], [2.434, 1.969, 22.104], [1.132, 5.191, 26.467], [7.644, 5.186, 22.426], [8.822, 5.19, 26.518], [5.014, 5.186, 24.991], [6.39, 7.18, 18.876], [6.384, 1.69, 26.462], [5.314, 8.692, 22.825], [9.099, 5.078, 18.938], [8.992, 8.737, 20.431], [8.282, 0.251, 19.947], [9.153, -0.063, 24.709], [1.178, -0.064, 24.519], [6.428, -0.064, 24.509], [1.366, 0.032, 22.401], [10.264, 5.19, 24.994], [4.062, 1.562, 20.9], [9.258, 2.699, 17.305], [2.796, 7.251, 21.208], [9.801, 6.646, 16.958], [3.936, 5.339, 21.18], [3.485, 5.389, 12.188], [10.694, 6.066, 18.446], [6.314, 4.046, 14.577], [1.167, 8.297, 16.235], [7.949, 8.625, 18.355], [7.823, 8.894, 22.183], [6.35, 2.394, 14.226], [0.265, 2.99, 11.725], [5.975, 0.918, 20.795], [6.666, 8.668, 15.858], [6.513, 0.172, 18.876], [4.902, 3.475, 20.991], [3.272, 9.786, 16.656], [6.282, 5.212, 18.745], [3.648, 3.627, 16.873], [2.043, 5.721, 14.379], [6.508, 2.074, 18.321], [2.477, 3.588, 18.113], [8.887, 0.145, 16.574], [2.476, 0.339, 18.121], [6.293, 7.158, 16.678], [1.606, 7.752, 14.189], [6.941, 4.198, 16.218], [1.496, 1.971, 17.055], [3.633, 7.284, 15.754], [6.157, 10.014, 16.879], [10.394, 1.47, 14.755], [4.367, 7.702, 18.384], [5.98, 8.982, 20.021], [2.31, 9.038, 18.976], [5.083, 9.533, 11.91], [10.193, 1.392, 16.592], [1.925, 6.592, 17.939], [0.635, 5.775, 20.263], [5.241, 6.829, 20.736], [2.923, 7.994, 17.158], [7.464, 3.75, 18.326]]}, "run_times": ["melt and quench of 2 cells with the learned potential PET-MAD, 64 runs (186 atoms): 4,592 to 6,851 s each on 4 vCPUs (AMD EPYC).", "r²SCAN relaxation, 128 runs (186 atoms): 148 to 1,033 s each on 16 vCPUs (AMD EPYC, Intel Xeon).", "HSE06 single point, 4 runs (186 atoms): 611 to 1,264 s each on 16 vCPUs (AMD EPYC, Intel Xeon)."]}